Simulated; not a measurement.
{"formula": "Y2Te3", "space_group": "C2/m", "property": "electric field gradients and quadrupole couplings", "method": {"name": "r²SCAN+rVV10", "program": "dft", "known_error": "In our tests on 74 crystals, 83 quadrupole couplings of various elements lay typically 10% from the measured ones, and within 25% four times in five, though small ones can be far off."}, "notes": ["The gradients are for atoms at rest. Vzz is the tensor's principal value of largest size. A site's number counts its element's sites in the structure's order.", "Spin–orbit coupling is left out, which can move the gradients at and beside Te. In our tests it moved some heavy elements' by next to nothing, and Bi's in Bi₂Se₃ by over half.", "The remaining notes are on the crystal's structure and ground state.", "Without spin–orbit coupling, a narrow gap in r²SCAN+rVV10 of a compound of Sb, Te, Hg or Tl can be too wide as well as too narrow.", "With spin–orbit coupling a gap in r²SCAN+rVV10 is usually too narrow, so it needn't be nearer the real one than the gap without."], "values": {"sites": {"Y1": {"Vzz_1e21_V_per_m2": 3.67, "asymmetry": 0.03}, "Y2": {"Vzz_1e21_V_per_m2": 0.75, "asymmetry": 0.63}, "Y3": {"Vzz_1e21_V_per_m2": -1.88, "asymmetry": 0.33}, "Te1": {"Vzz_1e21_V_per_m2": 4.19, "asymmetry": 0.3, "Vzz_axis": "towards a neighbouring Y"}, "Te2": {"Vzz_1e21_V_per_m2": 4.39, "asymmetry": 0.11, "Vzz_axis": "towards a neighbouring Y"}}}, "structure": {"cell": {"a": 7.514, "b": 13.009, "c": 7.502, "beta": 109.52}, "sites": [["Y", "2a", 0, 0, 0], ["Y", "2d", 0, 0.5, 0.5], ["Y", "4g", 0, 0.334, 0], ["Te", "4i", 0.2488, 0, 0.7458], ["Te", "8j", 0.2493, 0.3335, 0.7486]], "relaxed_in": "r²SCAN+rVV10", "starting_structure": "a calculated one from the Alexandria database"}, "ground_state": {"method": "r²SCAN+rVV10", "program": "dft", "energy_above_hull_meV_per_atom": 0, "magnetic_order": "none"}, "notes_on_the_results": {"notes": ["By Löwdin's projections, Te1's p orbital along the axis of Vzz holds 1.52 electrons, and the two across it 1.56 each on average; Te2's p orbital along the axis of Vzz holds 1.53 electrons, and the two across it 1.56 each on average. These counts move charge from anions to cations, so they compare only between sites with like neighbours, and to about 0.03 electron. In our tests an imbalance of under 0.2 electron followed the gradient poorly."]}, "run_times": {"this_property": ["r²SCAN+rVV10 single point with electric field gradients (10 atoms, 5×5×5 k-mesh): 10 s on 16 vCPUs (AMD EPYC).", "r²SCAN+rVV10 single point (10 atoms, 5×5×5 k-mesh): 13 s on 16 vCPUs (AMD EPYC).", "Together these used 6.1 vCPU-minutes."]}}